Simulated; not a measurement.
{"formula": "ScInO3", "space_group": "R-3", "property": "point defect", "of": {"defect": "interstitial Sc"}, "method": {"name": "r²SCAN supercell at one k-point, searched from several starting structures in PBEsol, relaxed in VASP, given its energies by single points in our DFT code, corrected for its size, and set against HSE06's band edges", "program": "VASP 6.6.1 for the supercells' structures, with our DFT code for their energies, our DFT code for the band edges and the permittivity, and pydefect 0.10.1 for the correction", "known_error": "This sort of defect wasn't checked systematically, but donors' levels deeper than 0.1 eV were 0.4 eV from measured ones on average, and anion vacancies' 0.6 eV; formation energies were 0.5 eV off for Schottky and Frenkel pairs, nearly all in halides, and a like calculation of neutral oxygen vacancies was 0.8 eV off. All those tests but the oxygen vacancies' had VASP's energies for the supercells, and not our DFT code's. The cells weren't relaxed again in our DFT code, which would usually change the energies only slightly. A capture's relaxation and emission peak are more sensitive to that."}, "notes": ["Charges from +3 to +1 were calculated, in a supercell of 60 atoms whose images lie 9.6 Å apart. There, at one mean-value k-point, away from Γ, VASP relaxed 18 defect structures with PBEsol, and then, with r²SCAN, the best at each charge that the defect held. A relaxation stops, often at its first step in the second functional, once it is predicted to gain under 4 meV more in the first or 8 meV in the second, and that gain is counted. One that runs out of steps may have up to 50 meV left. The size correction (after Kumagai and Oba) uses a static permittivity of 14.4 to 16.0 by axis.", "The remaining notes are on the crystal's structure and ground state.", "The gap in r²SCAN is typically 20 to 30% too narrow, by our tests."], "caution": "Some of these results are doubtful; see the notes after them.", "values": {"host_band_gap_eV": 4.88, "stable_charges": [3, 2, 1, 0], "further_charges_may_be_stable": true, "transition_levels": [{"charges": "+3/+2", "above_valence_band_eV": 3.89, "below_conduction_band_eV": 0.98}, {"charges": "+2/+1", "above_valence_band_eV": 3.99, "below_conduction_band_eV": 0.89}, {"charges": "+1/0", "above_valence_band_eV": null, "below_conduction_band_eV": null}], "formation_energy_with_fermi_level_at_valence_band_top_eV": {"+3": -5.93, "+2": -2.04, "+1": 1.95, "0": null}, "formation_energy_with_fermi_level_in_mid_gap_eV": 1.38, "growth_for_these_energies": {"favours_the_defect": "most", "chemical_potentials_from_elements_at_0_K_eV": {"Sc": -5.04}, "in_equilibrium_with": ["the phases into which the crystal would decompose, in its place", "solid In₂O₃ from the Materials Project", "solid Sc₂O₃ from the Materials Project", "solid InO from Alexandria"]}, "opposite_growth": {"chemical_potentials_from_elements_at_0_K_eV": {"Sc": -7.99}, "in_equilibrium_with": ["the phases into which the crystal would decompose, in its place", "O₂ gas at 1000 K and 1 bar", "solid Sc₂O₃ from the Materials Project"], "adds_to_formation_energy_eV": 2.95}, "unpaired_electrons": {"+3": 0, "+2": 1, "+1": 0}, "capture_of_a_carrier": {"charge_before": 2, "captures": "hole", "zero_phonon_line_eV": 3.89, "relaxation_energy_eV": 0.99, "mean_phonon_energy_meV": 64, "huang_rhys_factor": 15.6, "classical_barrier_to_nonradiative_capture_eV": 2.11, "emission_peak_if_radiative_eV": 2.9, "emission_width_at_300_K_eV": 0.65}}, "structure": {"cell": {"a": 5.418, "c": 14.408}, "sites": [["Sc", "6c", 0, 0, 0.1455], ["In", "6c", 0, 0, 0.3579], ["O", "18f", 0.0082, 0.3029, 0.7519]], "relaxed_in": "r²SCAN", "starting_structure": "a calculated one from the Open Quantum Materials Database"}, "ground_state": {"method": "r²SCAN", "program": "our DFT code", "energy_above_hull_meV_per_atom": 37, "magnetic_order": "none"}, "notes_on_the_results": {"notes": ["Aligned by the mean electrostatic potential, HSE06's valence-band top lies 0.70 eV below r²SCAN's, and its conduction-band bottom 0.27 eV above r²SCAN's, whose gap is 3.91 eV with the supercell's settings. Unless it is said below, a deep level stays put while those edges move, so its depth changes by that edge's shift.", "The formation energies and levels are from single points in our DFT code with r²SCAN, at the same k-point, on the structures that VASP relaxed: the perfect cell's and the defect's at charges of +3, +2 and +1. The elements' energies are our DFT code's too, as the chemical potentials are. The structures, the spins, the orbitals that decide which states count, the band masses and the relaxation that follows a capture are VASP's. So are r²SCAN's own gap and band edges above, and the energy by which the perfect crystal traps a carrier, which therefore compares only roughly with the energies here.", "The level (+1/0) isn't settled: at a charge of 0, its electron might trap itself in so polar a crystal, and no distortion that would trap it was calculated. It isn't known whether the defect can turn negative.", "At a charge of +3, it has 6 O at 2.10 Å. At a charge of +2, with one unpaired electron and 95% of the atoms' spin on three Sc, it has 6 O at 2.16 Å and 2 Sc at 2.50 Å. At a charge of +1, it has 6 O at 2.03 to 2.22 Å, and one In atom has moved 2.3 Å away from it.", "These energies put the crystal 37 meV per atom above its competing phases of other formulas, so it is taken as level with them, which narrows the chemical potentials' range or fixes them. From its element at 0 K, whatever else that would form, it costs 5.05 eV less.", "At a charge of +2 the defect can capture a hole from the valence-band top, which frees 3.89 eV. The atoms then move, by 1.9 amu^½ Å in mass-weighted distance, and give 0.99 eV to phonons, so the emission peaks at 2.90 eV. Of that relaxation, 0.41 eV is the correction for the cell's size, mostly for the ions' polarisation beyond it. The motion and its forces are only those within the cell. By the forces that set off that motion, the phonons' mean energy is 64 meV, and so the Huang–Rhys factor is 16. That makes the band 0.59 eV wide at half its height in the cold, and 0.65 eV at 300 K. The two states' parabolas cross 2.1 eV up, which is the classical barrier to capture without light. Any error in HSE06's gap passes into these energies. Stiff modes rule the phonons' mean energy, so the Huang–Rhys factor is a lower bound. The hole is taken from its band's edge, though by this method it first traps itself in this crystal, by 0.43 eV, which would lower the zero-phonon line by as much. In our tests in GaN, this method's emission peaks were 0.15 to 0.9 eV too low.", "Where Sc has a partly filled d or f shell, its levels are less sure, since r²SCAN misplaces such a shell. At charges of +3 and +1, six of the structures began with this Sc exchanged with a nearby In. Low-lying results were relaxed at neighbouring charges too. The promising ones were relaxed with r²SCAN too, and were to count only where they lay over 0.05 eV below the best other structure. In VASP's runs with r²SCAN, those led to a lower structure than the rest of the search did, by 0.61 eV at +1. At +1 this Sc has taken the place of one In, and lies 0.40 Å from that site. So the defect is there really Sc on In's site, with an interstitial In 2.68 Å away. At +1 that In has 6 O at 2.21 to 2.48 Å, 1 In at 2.41 Å and 1 Sc at 2.68 Å. No barrier between the forms was calculated, so a higher one may persist, with other levels. With a shallow or a trapped carrier, the defect keeps the form that it has at the charge which binds that carrier. Not every stable charge has that form, and a level between two forms holds only in equilibrium, since the atoms have to change places. At +3 a structure with this Sc on In's site and one with it as an ordinary interstitial are about equally low, so which of them the defect takes is uncertain. Once this Sc has the site of one In, and that atom lies about 3.4 Å away or more, the two are taken as separate defects, and aren't counted here. Those may together cost less.", "These further numbers aren't settled. With a calculated band mass of 0.46 free-electron masses, a hydrogen-like model would bind the electron at a charge of 0 by roughly 0.028 eV.", "These numbers aren't settled, and are only for information. With the Fermi level at the valence-band top, the formation energy came out at 6.80 eV or less at a charge of 0. A bound isn't a run's energy, but that of the next charge with a weakly bound carrier added.", "O₂ is taken as no richer than at 1000 K and 1 bar, and all else is at 0 K. With the Fermi level less than 1.98 eV above the valence-band top its energy is below zero, so it would form until it had pushed the Fermi level back.", "The size correction reaches 1.7 eV, so the energy at a charge of +3 is less sure. The charge +2 is stable by only 0.05 eV, which is within this method's error, so it may not be stable at all. Each charge's spin was chosen at a k-point that splits degenerate levels, and in PBEsol unless another came close there, so a higher one may be the true one. Only its likeliest places were calculated, so a lower one may have been missed. Only the nearest neighbours are listed, so longer bonds may be left out. HSE06 often makes so wide a gap too narrow, by a few tenths of an eV or, in the widest, by over 2 eV, so levels may lie further from one edge or both than is given, and one just inside the true gap may be missed. The edges' error also passes into the formation energies of charged states, and of those with a shallow or localised carrier."]}, "run_times": {"this_property": ["Our DFT code, r²SCAN single point, 5 runs: from 6 s (10 atoms, 98 k-points) to 28 s (61 atoms, 1 k-point, spin-polarised, charged cell) on 4 vCPUs (Intel Xeon), summing to 74 s.", "Our DFT code, HSE06 single point with band energies (10 atoms, 50 k-points, bands at 2 k-points): 25 s on 16 vCPUs (AMD EPYC).", "Our DFT code, r²SCAN single point with band energies (10 atoms, 196 k-points, bands at 4 k-points): 4 s on 4 vCPUs (AMD EPYC 9R45).", "Our DFT code, r²SCAN DFPT Γ-point phonons, permittivity and Born charges with their ground state (10 atoms, 98 k-points, further k-points of its own for the field's response): 34 s on 4 vCPUs (Intel Xeon Platinum 8488C).", "pydefect, finite-size charge corrections, 26 runs: 2 to 4 s each on 4 vCPUs, summing to 70 s.", "Its runs, timed or not, include those on the perfect crystal, and any on an element, but not those behind its hull of competing phases."]}}